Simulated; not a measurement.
{"formula": "Pd3CuGa2", "space_group": "Ibam", "property": "optical response and colour of a metal", "method": {"name": "r²SCAN", "program": "dft", "known_error": "In our tests on 21 metals, its reflectance near 633 nm missed the measured one by 4 percentage points in the median, but by 19 to 28 in copper, TiN and AuAl₂, and in an earlier test by 38 in VN."}, "notes": ["The spectrum is that of independent particles, without local fields or spin–orbit coupling. The free electrons' damping isn't calculated, but taken as 0.1 eV. The transitions between bands are smeared by 0.1 eV, and their lifetimes, which would smooth peaks and dips, are left out.", "A reflectance is a flat surface's at normal incidence, and the colour is that of its mirror reflection in daylight. They and ε are means over polarisations. The film is free-standing and has that mean ε, and the sunlight is AM1.5G. The sphere is far smaller than the wavelength, and a value for a range is a mean over photon energy.", "The lowest plasmon is taken as the first energy at which ε₁ rises through zero with an ε₂ under 2, or under 5 if that zero is sharp. The strongest peak of energy loss can lie far higher. Over 8 eV ε₁ often grazes zero, so the plasmon can be many eV wide, and another zero could have counted. Its energy hasn't been tested against measurement."], "structure": {"cell": {"a": 5.117, "b": 13.157, "c": 5.198}, "sites": [["Pd", "4a", 0, 0, 0.25], ["Pd", "8j", 0.2233, 0.3229, 0], ["Cu", "4b", 0.5, 0, 0.25], ["Ga", "8j", 0.2358, 0.1349, 0]], "relaxed_in": "r²SCAN", "starting_structure": "a calculated one from the Alexandria database"}, "values": {"unscreened_plasma_energy_of_free_electrons_eV": 5.21, "least_unscreened_plasma_energy_over_polarisations_eV": 4.81, "polarisation_of_plasmon_and_onset": "along a", "lowest_plasmon_eV": 14.53, "interband_onset_eV": null, "reflectance_percent": {"450 nm": 53, "550 nm": 57, "633 nm": 62, "650 nm": 61}, "permittivity_at_633_nm": {"ε1": -6.8, "ε2": 24}, "interband_ε2": {"0.5 eV": 49, "0.75 eV": 16, "1 eV": 8.5, "1.25 eV": 15, "1.5 eV": 27, "2 eV": 22, "3 eV": 11, "5 eV": 7.0}, "plasmonic_quality_−ε1/ε2_at_633_nm": 0.28, "colour_CIELAB": {"L*": 80, "a*": 2, "b*": 4, "C*": 5}, "sunlight_absorbed_by_an_opaque_piece_percent": 40, "daylight_through_a_10_nm_film_percent": 24, "width_of_hyperbolic_range_eV": 0.0, "absorption_of_a_small_sphere_in_water_um2_per_um3": {"400 to 700 nm": 17, "700 to 1350 nm": 6.1}, "mean_interband_ε2_from_800_to_2500_nm": 19}, "ground_state": {"method": "r²SCAN", "program": "dft", "energy_above_hull_meV_per_atom": 49, "magnetic_order": "none"}, "notes_on_the_results": {"notes": ["The free electrons' plasma energy is 5.21 eV (5.4 along a, 4.8 along b and 5.4 along c). The plasmon is given for light polarised along a, where the crystal conducts best. That polarisation's ε₁ first rises through zero at 1.23 eV, but with an ε₂ of 15 that is too damped to count as a plasmon. The lowest zero that is sharp, or has little loss, is the plasmon at 14.53 eV.", "Up to 8 eV, the mean ε₂ of the transitions between bands has a local peak of 29 at 1.7 eV. For light polarised along a, the ε₂ of the transitions between bands is already over 1 at 0.3 eV, the lowest energy that is looked at, so no onset is given. A clear window, in which it stays under 1 just above the plasmon, is looked for only where the plasmon lies under 5 eV.", "At 633 nm, by axis, ε is −1.7 + 22i along a, −13 + 31i along b and −5.9 + 19i along c. Depending on the polarisation, it reflects 56% along a, 69% along b and 60% along c, a contrast of 12 points by the unrounded values.", "The absorption of a small sphere of it in water has no strong, clear peak between 0.5 and 5 eV, but rises to 72 μm² per μm³ by 5 eV. The sphere's plasmon needs ε₁ near −3.5 and a small ε₂.", "From 3.47 eV to 4.35 eV, ε₁ is negative for one polarisation and positive for another, and that is the widest of several such stretches. But to count as hyperbolic it has to be larger in size than ε₂ in both, and no such range is 0.05 eV wide. Within that stretch it comes nearest at 3.68 eV, where ε is −2.3 + 9.1i along a, 0.88 + 8.5i along b and −2.1 + 9.5i along c."]}, "run_times": {"this_property": ["r²SCAN single point with independent-particle optics (12 atoms, 432 k-points, 184 bands, k·p interpolation between the k-points): 2.6 min on 4 vCPUs (AMD EPYC)."]}}